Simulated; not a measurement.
{"formula": "EuAg", "space_group": "Pnma", "property": "orbital make-up of the electronic states", "method": {"name": "r²SCAN, with Löwdin's projections of the states", "program": "our DFT code", "known_error": "In our tests on 61 crystals, our DFT code and VASP agreed within 0.05 eV on a centre and 1 point on a share nine times in ten, but another choice of orbitals often changes a share by 10 to 60% of itself, and typically moves a centre by 0.1 eV, or by 0.3 for an early metal's d and 0.7 for a metal's p."}, "notes": ["Our DFT code projects the states on free atoms' orbitals, made orthogonal by Löwdin's method, and our own script averages over energy, so counts and shares are approximate.", "A shell's centre is the mean energy of the middle 80% of its filled states, over all its element's atoms, and its marks are the means around their 10% and 90% points. Its count includes its share of the bonds, so a formally empty shell has one too.", "Energies are from the Fermi level, and states are counted down to −12 eV, or −17 for Eu 5d. A shell may have gaps between its marks, so its centre is a mean and needn't be a level. Weight in a distant band can pull a mark far out, and the centre too.", "Densities of states are of both spins, and are converged to about 5%, except beside narrow peaks and in dips. Those at the Fermi level are averaged over about 0.1 eV, so beside a steep edge they take in its tail.", "The rest of the states lies in shells that aren't named, such as most elements' outer s, or in no orbital, as between the atoms. Most metals' empty p shells aren't projected on, so their neighbours' counts and shares take in part of that weight.", "The d shell of Eu is wide enough to take in part of the neighbours' states, so its weight in the filled states and at the Fermi level can be too high.", "These states are calculated without spin–orbit coupling, which would split Eu 4f.", "The remaining notes are on the crystal's structure and ground state.", "r²SCAN puts Eu's filled 4f levels too high, which narrows the gap of a compound of divalent Eu or closes it, and its volume can be 5% too small.", "r²SCAN can choose the wrong magnetic order in a metal."], "values": {"filled_shells": {"Eu 5d": {"electrons_per_atom": 1.5, "centre_eV": -1.91, "lower_mark_eV": -5.1, "upper_mark_eV": -0.2}, "Eu 4f": {"electrons_per_atom": 6.9, "centre_eV": -0.43, "lower_mark_eV": -0.5, "upper_mark_eV": -0.4}, "Ag 4d": {"electrons_per_atom": 9.8, "centre_eV": -5.14, "lower_mark_eV": -5.7, "upper_mark_eV": -4.6}}, "states_at_the_fermi_level_per_eV_per_atom": 0.71, "mean_states_per_eV_per_atom_in_ranges_from_the_fermi_level": {"−1.5 to 0 eV": 2.68, "−0.3 to 0 eV": 0.87, "0 to 0.3 eV": 0.65, "0 to 1.5 eV": 0.91}, "shares_at_the_fermi_level_percent": {"Eu 5d": 55, "Eu 4f": 18, "Ag 4d": 2, "the rest": 24}, "states_at_the_fermi_level_per_eV_per_atom_of_its_element": {"Eu 5d": 0.78, "Eu 4f": 0.26, "Ag 4d": 0.032}}, "structure": {"cell": {"a": 7.97, "b": 4.714, "c": 6.145}, "sites": [["Eu", "4c", 0.1792, 0.25, 0.1317], ["Ag", "4c", 0.0359, 0.25, 0.6267]], "relaxed_in": "r²SCAN", "starting_structure": "a measured one from the Crystallography Open Database"}, "ground_state": {"method": "r²SCAN", "program": "our DFT code", "energy_above_hull_meV_per_atom": 0, "magnetic_order": "ferromagnetic"}, "notes_on_the_results": {"notes": ["Within 1.5 eV of the Fermi level the density of states, per eV and atom and averaged over about 0.1 eV, is highest (14.71) at −0.45 eV. It stays above half of that from −0.53 to −0.33 eV. Within 1.5 eV of the Fermi level it is lowest (0.26) at −1.15 eV."]}, "run_times": {"this_property": ["Our DFT code, r²SCAN single point with density of states (8 atoms, 240 k-points, 1,386-point k-mesh for the density of states, spin-polarised): 74 s on 16 vCPUs (AMD EPYC)."]}}